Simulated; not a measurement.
{"formula": "Hf3ZrBN3", "space_group": "Pm-3m", "property": "optical response and colour of a metal", "method": {"name": "r²SCAN", "program": "dft", "known_error": "In our tests on 21 metals, its reflectance near 633 nm missed the measured one by 4 percentage points in the median, but by 19 to 28 in copper, TiN and AuAl₂, and in an earlier test by 38 in VN."}, "notes": ["The spectrum is that of independent particles, without local fields or spin–orbit coupling. The free electrons' damping isn't calculated, but taken as 0.1 eV. The transitions between bands are smeared by 0.1 eV, and their lifetimes, which would smooth peaks and dips, are left out.", "A reflectance is a flat surface's at normal incidence, and the colour is that of its mirror reflection in daylight. They and ε are means over polarisations. The film is free-standing and has that mean ε, and the sunlight is AM1.5G. The sphere is far smaller than the wavelength, and a value for a range is a mean over photon energy. The dip is the lowest clear local minimum from 390 to 750 nm, and its place is only rough.", "The lowest plasmon is taken as the first energy at which ε₁ rises through zero with an ε₂ under 2, or under 5 if that zero is sharp. The strongest peak of energy loss can lie far higher. Over 8 eV ε₁ often grazes zero, so the plasmon can be many eV wide, and another zero could have counted. Its energy hasn't been tested against measurement."], "values": {"unscreened_plasma_energy_of_free_electrons_eV": 5.67, "lowest_plasmon_eV": 14.86, "interband_onset_eV": null, "reflectance_percent": {"450 nm": 35, "550 nm": 46, "633 nm": 54, "650 nm": 53}, "permittivity_at_633_nm": {"ε1": -4.4, "ε2": 12}, "dip_in_reflectance": {"wavelength_nm": 700, "reflectance_percent": 49}, "interband_ε2": {"0.5 eV": 43, "0.75 eV": 42, "1 eV": 25, "1.25 eV": 8.3, "1.5 eV": 6.3, "2 eV": 11, "3 eV": 5.7, "5 eV": 7.5}, "plasmonic_quality_−ε1/ε2_at_633_nm": 0.38, "colour_CIELAB": {"L*": 74, "a*": 4, "b*": 14, "C*": 15}, "sunlight_absorbed_by_an_opaque_piece_percent": 39, "daylight_through_a_10_nm_film_percent": 45, "absorption_of_a_small_sphere_in_water_um2_per_um3": {"400 to 700 nm": 29, "700 to 1350 nm": 8.2}, "mean_interband_ε2_from_800_to_2500_nm": 24}, "structure": {"cell": {"a": 4.608}, "sites": [["Hf", "3c", 0, 0.5, 0.5], ["Zr", "1a", 0, 0, 0], ["B", "1b", 0.5, 0.5, 0.5], ["N", "3d", 0.5, 0, 0]], "relaxed_in": "r²SCAN", "starting_structure": "a calculated one, made by putting other elements into a structure from the Materials Project or the Crystallography Open Database and relaxing it with the learned potential PET-OMat"}, "ground_state": {"method": "r²SCAN", "program": "dft", "energy_above_hull_meV_per_atom": 8, "magnetic_order": "none"}, "notes_on_the_results": {"notes": ["The mean ε₁ first rises through zero at 2.66 eV, but with an ε₂ of 6.9 that is too damped to count as a plasmon. The lowest zero that is sharp, or has little loss, is the plasmon at 14.86 eV.", "Up to 8 eV, the mean ε₂ of the transitions between bands has local peaks of 55 at 0.8 eV, 12 at 1.9 eV and 8.7 at 5.6 eV. It is already over 1 at 0.3 eV, the lowest energy that is looked at, so no onset is given. A clear window, in which it stays under 1 just above the plasmon, is looked for only where the plasmon lies under 5 eV.", "Between 0.5 and 5 eV, a small sphere of it in water absorbs with its most prominent peak at 2.96 eV, where its cross-section for each volume is 35 μm² per μm³ and ε is 0.69 + 6.1i. The sphere's plasmon needs ε₁ near −3.5 and a small ε₂."]}, "run_times": {"this_property": ["r²SCAN single point with independent-particle optics (8 atoms, 686 k-points, 52 empty bands, k·p interpolation between the k-points): 2.9 min on 4 vCPUs (AMD EPYC)."]}}